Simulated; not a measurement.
{"formula": "Ca4IrAu", "space_group": "C2/c", "property": "Bader charges", "method": {"name": "r²SCAN, with Bader's analysis of the density", "program": "our DFT code", "known_error": "In our tests on over 100 crystals, our DFT code's and VASP's mean charges of an element differed by 0.01 e in the median, and by about 0.3 e at most, in perchlorates, where our DFT code's match a calculation with all the electrons."}, "notes": ["A Bader charge is not an oxidation state: in a salt it's usually smaller, and in an alloy it also counts how the atoms share the space.", "Our own script averages the atoms' charges, and gives any maximum of the density on a bond between two like atoms of a non-metal or metalloid to those atoms.", "Electrons between the atoms, as in an electride, count as an atom's unless the density has a maximum there.", "The values leave out spin–orbit coupling."], "structure": {"cell": {"a": 9.244, "b": 13.486, "c": 6.399, "beta": 122.38}, "sites": [["Ca", "8f", 0.119, 0.1716, 0.0885], ["Ca", "8f", 0.2073, 0.4398, 0.2781], ["Ir", "4e", 0, 0.0014, 0.25], ["Au", "4e", 0, 0.6372, 0.25]], "relaxed_in": "r²SCAN", "starting_structure": "a calculated one from the Alexandria database"}, "values": {"mean_charges_e": {"Ca": 1.21, "Ir": -2.41, "Au": -2.43}, "mean_basin_volumes_Å3": {"Ca": 18.1, "Ir": 41.3, "Au": 54.8}}, "ground_state": {"method": "r²SCAN", "program": "our DFT code", "energy_above_hull_meV_per_atom": 0, "magnetic_order": "none"}, "run_times": {"this_property": ["Our DFT code, r²SCAN single point with Bader charges (12 atoms, 288 k-points): 20 s on 16 vCPUs (AMD EPYC)."]}}